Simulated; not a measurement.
{"formula": "MnReO4", "space_group": "P2/c", "property": "orbital make-up of the electronic states", "method": {"name": "r²SCAN+U (U = 1.7 eV on Mn), with Löwdin's projections of the states", "program": "our DFT code", "known_error": "In our tests on eleven compounds of Cr to Ni, VASP's U, which acts on other orbitals than our DFT code's, gave the d states 1 to 9 points more of the valence edge, in one made the lowest empty state another band's, and moved the d states' centre up by up to 0.4 eV and the anion's p down by up to 0.6 in the five where those were compared, while another choice of orbitals often changes a share by 10 to 60% of itself."}, "notes": ["Our DFT code projects the states on free atoms' orbitals, made orthogonal by Löwdin's method, and our own script averages over energy, so counts and shares are approximate.", "A shell's centre is the mean energy of the middle 80% of its filled states, over all its element's atoms, and its marks are the means around their 10% and 90% points. Its count includes its share of the bonds, so a formally empty shell has one too.", "What a shell has below the lowest energy that is counted, as in the 2s bands of N, O and F, is left out, so its count can be short.", "Energies are from the valence-band top, and states are counted down to −12 eV. A shell may have gaps between its marks, so its centre is a mean and needn't be a level. Weight in a distant band can pull a mark far out, and the centre too.", "The U lowers the filled states of the shell that it acts on and raises the empty ones, so these figures depend on its size.", "The shares of the highest filled and the lowest empty state are means over any states that are degenerate with them. Those within 0.3 eV can differ, since a flatter band nearby can outweigh that state.", "The rest of the states lies in shells that aren't named, such as most elements' outer s, or in no orbital, as between the atoms. Most metals' empty p shells aren't projected on, so their neighbours' counts and shares take in part of that weight.", "These states are calculated without spin–orbit coupling, which would split Re 5d.", "The remaining notes are on the crystal's structure and ground state.", "The measured crystal that matches it was made under high pressure, and may be only metastable at normal pressure.", "The magnetic orders were compared without spin–orbit coupling, which is strong on Re, and can change which is lowest.", "r²SCAN+U can choose the wrong magnetic order, or give one to a crystal that really has none."], "caution": "The crystal's structure or ground state is in some doubt; see the notes after the results.", "structure": {"cell": {"a": 4.751, "b": 5.618, "c": 5.143, "beta": 93.07}, "sites": [["Mn", "2e", 0, 0.1719, 0.25], ["Re", "2f", 0.5, 0.6657, 0.25], ["O", "4g", 0.2385, 0.1338, 0.6096], ["O", "4g", 0.2934, 0.3891, 0.0647]], "relaxed_in": "r²SCAN+U (U = 1.7 eV on Mn)", "starting_structure": "a measured one from the Crystallography Open Database"}, "values": {"filled_shells": {"Mn 3d": {"electrons_per_atom": 5.1, "centre_eV": -3.56, "lower_mark_eV": -6.4, "upper_mark_eV": -1.6}, "Re 5d": {"electrons_per_atom": 4.1, "centre_eV": -5.94, "lower_mark_eV": -8.3, "upper_mark_eV": -0.6}, "O 2p": {"electrons_per_atom": 4.9, "centre_eV": -5.23, "lower_mark_eV": -7.9, "upper_mark_eV": -2.7}}, "shares_within_0.3_eV_of_the_valence_band_top_percent": {"Re 5d": 58, "O 2p": 34, "Mn 3d": 4, "the rest": 4}, "shares_within_0.3_eV_of_the_conduction_band_bottom_percent": {"Re 5d": 59, "O 2p": 32, "Mn 3d": 5, "the rest": 4}, "shares_of_the_highest_filled_state_percent": {"Re 5d": 53, "O 2p": 40, "Mn 3d": 4, "the rest": 3}, "shares_of_the_lowest_empty_state_percent": {"Re 5d": 63, "O 2p": 29, "Mn 3d": 3, "the rest": 6}}, "ground_state": {"method": "r²SCAN+U", "program": "our DFT code", "energy_above_hull_meV_per_atom": 5, "magnetic_order": "antiferromagnetic"}, "notes_on_the_results": {"notes": ["The remaining notes are on the crystal's structure and ground state.", "In its magnetic order, a distortion strains the crystal by up to 1.9% and shifts atoms by up to 0.08 Å, which is averaged out in the structure that is given.", "The electrons with a U may settle in several states, and this is the lowest that a search found in this cell.", "The crystal has moments on Re, which has no U, and in our tests on such compounds the gap in r²SCAN+U was typically a third of HSE06's."]}, "run_times": {"this_property": ["Our DFT code, r²SCAN+U single point with density of states (24 atoms, 90 k-points, 660-point k-mesh for the density of states, spin-polarised): 3.6 min on 16 vCPUs (AMD EPYC)."]}}